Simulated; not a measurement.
{"formula": "MgRhCuIn", "space_group": "F-43m", "property": "Bader charges", "method": {"name": "r²SCAN, with Bader's analysis of the density", "program": "our DFT code", "known_error": "In our tests on over 100 crystals, our DFT code's and VASP's mean charges of an element differed by 0.01 e in the median, and by about 0.3 e at most, in perchlorates, where our DFT code's match a calculation with all the electrons."}, "notes": ["A Bader charge is not an oxidation state: in a salt it's usually smaller, and in an alloy it also counts how the atoms share the space.", "Our own script averages the atoms' charges, and gives any maximum of the density on a bond between two like atoms of a non-metal or metalloid to those atoms.", "Electrons between the atoms, as in an electride, count as an atom's unless the density has a maximum there."], "values": {"mean_charges_e": {"Mg": 1.6, "Rh": -1.39, "Cu": -0.44, "In": 0.23}, "mean_basin_volumes_Å3": {"Mg": 5.5, "Rh": 23.1, "Cu": 16.2, "In": 17.9}}, "structure": {"cell": {"a": 6.304}, "sites": [["Mg", "4a", 0, 0, 0], ["Rh", "4c", 0.25, 0.25, 0.25], ["Cu", "4d", 0.75, 0.75, 0.75], ["In", "4b", 0.5, 0.5, 0.5]], "relaxed_in": "r²SCAN", "starting_structure": "a calculated one from the Open Quantum Materials Database"}, "ground_state": {"method": "r²SCAN", "program": "our DFT code", "energy_above_hull_meV_per_atom": 61, "magnetic_order": "none"}, "run_times": {"this_property": ["Our DFT code, r²SCAN single point with Bader charges (4 atoms, 15×15×15 k-mesh): 18 s on 4 vCPUs (AMD EPYC)."]}}